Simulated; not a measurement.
{"formula": "Ca6IrAu", "space_group": "P-31c", "property": "orbital make-up of the electronic states", "method": {"name": "r²SCAN, with Löwdin's projections of the states", "program": "our DFT code", "known_error": "In our tests on 61 crystals, our DFT code and VASP agreed within 0.05 eV on a centre and 1 point on a share nine times in ten, but another choice of orbitals often changes a share by 10 to 60% of itself, and typically moves a centre by 0.1 eV, or by 0.3 for an early metal's d and 0.7 for a metal's p."}, "notes": ["Our DFT code projects the states on free atoms' orbitals, made orthogonal by Löwdin's method, and our own script averages over energy, so counts and shares are approximate.", "A shell's centre is the mean energy of the middle 80% of its filled states, over all its element's atoms, and its marks are the means around their 10% and 90% points. Its count includes its share of the bonds, so a formally empty shell has one too.", "Energies are from the Fermi level, and states are counted down to −12 eV. A shell may have gaps between its marks, so its centre is a mean and needn't be a level. Weight in a distant band can pull a mark far out, and the centre too.", "Densities of states are of both spins, and are converged to about 5%, except beside narrow peaks and in dips. Those at the Fermi level are averaged over about 0.1 eV, so beside a steep edge they take in its tail.", "The empty d shell of Ca is projected on for the shares, and not for the counts.", "The d shell of Ca is wide enough to take in part of the neighbours' states, so its weight at the Fermi level can be too high.", "These states are calculated without spin–orbit coupling, which would split Au 5d and Ir 5d."], "caution": "Some of these results are doubtful; see the notes after them.", "structure": {"cell": {"a": 6.953, "c": 13.498}, "sites": [["Ca", "12i", 0.0004, 0.3228, 0.62], ["Ir", "2b", 0, 0, 0], ["Au", "2c", "1/3", "2/3", 0.25]], "relaxed_in": "r²SCAN", "starting_structure": "a calculated one from the Alexandria database"}, "values": {"filled_shells": {"Ir 5d": {"electrons_per_atom": 9.0, "centre_eV": -2.09, "lower_mark_eV": -2.2, "upper_mark_eV": -1.8}, "Au 5d": {"electrons_per_atom": 9.9, "centre_eV": -5.0, "lower_mark_eV": -5.1, "upper_mark_eV": -4.9}}, "states_at_the_fermi_level_per_eV_per_atom": 0.64, "mean_states_per_eV_per_atom_in_ranges_from_the_fermi_level": {"−1.5 to 0 eV": 0.51, "−0.3 to 0 eV": 0.54, "0 to 0.3 eV": 0.64, "0 to 1.5 eV": 0.85}, "shares_at_the_fermi_level_percent": {"Ca 3d": 52, "Ir 5d": 3, "the rest": 45}, "states_at_the_fermi_level_per_eV_per_atom_of_its_element": {"Ca 3d": 0.45, "Ir 5d": 0.14, "Au 5d": 0.025}}, "ground_state": {"method": "r²SCAN", "program": "our DFT code", "energy_above_hull_meV_per_atom": 47, "magnetic_order": "none"}, "notes_on_the_results": {"notes": ["Within 1.5 eV of the Fermi level the density of states, per eV and atom and averaged over about 0.1 eV, is highest (1.24) at the upper end of that range. Within 1.5 eV of the Fermi level it is lowest (0.34) at −0.60 eV.", "The rest of the states lies in shells that aren't named, such as most elements' outer s, or in no orbital, as between the atoms. At the Fermi level it is so large that the named shells are a poor description. Most metals' empty p shells aren't projected on, so their neighbours' counts and shares take in part of that weight."]}, "run_times": {"this_property": ["Our DFT code, r²SCAN single point with density of states, 2 runs (16 atoms, 108 k-points, 605-point k-mesh for the density of states): 27 to 47 s each on 16 vCPUs.", "Of these, the runs added for the analysis of the shells (methods run: r²SCAN) used 7.2 vCPU-minutes.", "Of these, the runs added for the analysis of the Fermi level (methods run: r²SCAN) used 13 vCPU-minutes.", "A calculation may also rest on runs that weren't added for it."]}}